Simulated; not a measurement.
{"material": "amorphous SiO₂/largely crystalline HfO₂ with an oxide layer of 75% Mg and 25% Ba", "family": "dipole layers between amorphous silica and largely crystalline hafnia", "design": {"dopant": "Mg", "codopant": "Ba", "share": 25}, "added_cations_1e14_per_cm2": {"Ba": 1.81, "Mg": 5.44}, "method": "Learned potentials made this structure. NEP89 quenched the two films, and PET-MAD relaxed them, and then, with every mass set to 25 u, melted the middle of the stack at 5000 K, held it at 3200 K for 4.5 ps, cooled it to 1400 K in 9 ps and then to 100 K, and relaxed it. r²SCAN at 500 eV (PAW, Γ point, dipole correction) then relaxed it for up to 12 steps, towards 0.12 eV/Å. Atoms tagged 0 stayed where the potentials put them, and those tagged 2 moved as one body. The undoped stacks' and crystalline oxides' values were calculated beforehand in the DFT code, with the same PAW files. A threshold shift is the vacuum step of a blank, which is the same stack with a layer of HfO₂, less this stack's.", "check_against_measurements": "This method missed its check: for six elements, differences between mean shifts were 0.32 V off, where 0.25 was allowed and predicting no change gives 0.44. That supports a large change's direction, and not its size. The other quantities are unchecked. No measured shift was compared for Ba.", "limits": "There is no silicon channel, gate metal or fixed charge, and the layer was put at the interface by hand. The potentials have no explicit long-range electrostatics. PET-MAD's energies favour large dipoles more than r²SCAN's do, so it probably exaggerates differences between layers. The slab's free faces can set its gap. The melt's height is fixed by an assumed volume for each oxide, which the added thickness mostly repeats.", "note": "This is one small glass. Its step scatters from glass to glass by 0.6 to 1.2 V, depending on the layer, so only the mean of many is a prediction. A state's shares are as the DFT code divides it among the atoms, and another division would give other shares.", "zero_of_the_shifts": "The blank only adds HfO₂ to HfO₂, which should shift nothing, yet its vacuum step lies 0.26 ± 0.05 V from that of the stack with no layer, for an unknown cause. So the zero of these shifts is unsure by about that much, and those from the blank were mostly more negative than the measured ones.", "threshold_shift_of_all_cells_V": {"mean": -0.705, "standard_error": 0.079, "cells": 128, "mean_from_the_stack_with_no_layer": -0.441}, "r2SCAN": {"vacuum_step_hafnia_less_silica_eV": 0.044, "slab_gap_eV": 4.072, "highest_filled_state_shares": {"Si": 0.0, "O": 0.95, "Hf": 0.05, "Ba": 0.0, "Mg": 0.0}, "lowest_empty_state_shares": {"Si": 0.15, "O": 0.66, "Hf": 0.04, "Ba": 0.04, "Mg": 0.1}, "threshold_shift_V": -1.957, "largest_force_left_eV_per_angstrom": 0.409, "dopants": {"Ba": {"effective_coordination_number": 5.13, "oxygen_bond_angstrom": 2.655, "share_of_its_oxygens_on_Si": 0.45, "share_of_its_oxygens_on_Hf": 0.55}, "Mg": {"effective_coordination_number": 3.93, "oxygen_bond_angstrom": 1.984, "share_of_its_oxygens_on_Si": 0.53, "share_of_its_oxygens_on_Hf": 0.47}}, "Si_O_Si_bridges": 44, "oxygens_on_one_Si": 8, "O_O_bonds": 0}, "structure_from_the_learned_potentials": {"cell_angstrom": [10.5, 10.5, 29.0], "elements": "Si Si O O O O Si Si O Si Si Si O O Si O O O O O Si Si Si O Si Si O O Si Si O Si O O O O O Si Si O O O O O O O O O O O Si O Si O O O Si O O O Si O O O O O O O O Si Si O O O O O O O O Hf Hf O Hf Hf O O Hf O O Hf Hf O O O Hf O O O O O O O Hf O O Hf Hf Hf Hf O O Hf Hf O O O Hf Hf O O O O O O Hf O O Hf Hf O O O O Hf O O Hf O O O Hf O Hf O Ba O O O Mg Mg O Mg O Mg Mg Mg O Ba O O", "tags": "0101000101110111110101010110000011101111000110111011010110100001100110101222221122222221122112121212111111122221122122211121221212122111112211111111111111111111", "positions_angstrom": [[0.085, 1.847, 6.563], [1.127, 8.255, 9.595], [5.733, 1.923, 9.226], [2.381, 3.439, 12.395], [9.48, 2.924, 5.932], [9.494, 8.159, 6.503], [8.336, 3.964, 6.559], [0.578, 9.538, 14.097], [6.788, 7.422, 6.273], [3.398, 2.465, 11.652], [6.835, 1.762, 10.402], [2.533, 9.972, 11.839], [6.843, 3.628, 5.984], [3.895, 6.268, 11.52], [4.56, 7.684, 11.43], [4.719, 2.386, 12.642], [5.99, 7.725, 12.222], [9.937, 0.093, 14.367], [8.656, 5.58, 6.454], [8.163, 6.926, 13.251], [0.212, 9.227, 6.854], [9.498, 4.742, 11.481], [4.4, 2.756, 8.831], [8.787, 4.398, 12.943], [8.275, 7.118, 6.935], [8.849, 7.131, 9.953], [1.529, 9.225, 10.801], [4.267, 8.167, 5.492], [3.259, 9.254, 6.242], [3.869, 7.798, 8.61], [1.657, 8.867, 6.131], [5.261, 3.991, 6.245], [7.244, 1.621, 13.477], [8.501, 5.716, 10.654], [0.176, 8.152, 13.277], [4.216, 2.88, 5.62], [3.747, 8.944, 12.084], [6.596, 0.166, 12.959], [7.558, 8.079, 12.317], [3.697, 3.208, 10.207], [1.594, 2.156, 6.014], [10.28, 0.24, 6.367], [2.362, 7.375, 9.038], [4.832, 8.067, 9.867], [1.746, 10.272, 13.204], [8.092, 7.309, 8.555], [8.313, 1.63, 9.722], [2.995, 0.931, 11.293], [6.836, 3.078, 11.416], [3.715, 9.208, 7.812], [6.25, 2.911, 12.954], [8.287, 8.292, 10.911], [5.203, 6.975, 6.171], [6.146, 3.857, 14.214], [8.313, 3.641, 8.139], [2.787, 7.715, 17.875], [8.623, 5.616, 14.109], [0.012, 2.103, 8.165], [10.458, 7.187, 9.895], [4.516, 6.73, 7.611], [3.172, 1.799, 6.291], [5.078, 5.465, 5.545], [3.427, 1.845, 7.902], [0.33, 5.638, 12.023], [9.891, 3.582, 10.388], [3.462, 0.288, 5.735], [4.916, 3.97, 7.858], [5.47, 10.348, 14.02], [6.439, 0.468, 11.346], [9.313, 2.744, 9.033], [0.597, 6.595, 13.449], [0.502, 9.185, 8.473], [5.36, 7.774, 17.872], [4.286, 4.256, 21.695], [1.809, 2.501, 23.453], [4.618, 6.006, 23.507], [9.868, 2.499, 23.508], [1.809, 6.003, 23.454], [5.392, 0.718, 17.636], [9.418, 6.01, 18.217], [3.175, 9.503, 21.98], [7.058, 9.504, 23.452], [5.763, 7.752, 23.082], [0.512, 4.248, 23.083], [4.286, 0.754, 21.696], [1.758, 7.754, 21.495], [0.511, 7.75, 23.082], [2.879, 5.995, 19.79], [8.067, 7.82, 17.779], [0.514, 0.749, 23.083], [8.426, 9.502, 21.98], [0.338, 5.978, 19.67], [5.421, 4.077, 17.479], [9.538, 0.75, 21.695], [4.059, 2.461, 18.027], [7.008, 7.749, 21.495], [2.845, 0.644, 18.093], [1.809, 9.501, 23.453], [8.603, 2.673, 16.074], [7.06, 6.005, 23.455], [8.171, 6.078, 19.834], [2.887, 9.384, 19.882], [6.678, 4.184, 19.371], [5.633, 5.912, 19.465], [8.03, 4.362, 17.916], [1.481, 7.722, 19.407], [1.485, 4.244, 19.337], [3.174, 6.005, 21.98], [5.761, 0.752, 23.083], [4.617, 9.502, 23.507], [7.056, 2.501, 23.452], [4.156, 9.446, 18.237], [9.429, 9.486, 18.205], [9.869, 6.0, 23.505], [1.758, 4.252, 21.497], [5.68, 9.539, 19.626], [8.425, 2.499, 21.981], [8.425, 6.0, 21.98], [4.615, 2.506, 23.508], [8.193, 9.447, 19.837], [0.335, 2.497, 19.502], [10.161, 5.901, 14.574], [9.536, 4.248, 21.696], [5.572, 2.464, 19.51], [3.175, 2.504, 21.98], [7.008, 0.752, 21.496], [8.13, 2.503, 19.742], [5.76, 4.254, 23.084], [9.334, 2.531, 17.959], [7.006, 4.254, 21.497], [0.05, 7.722, 17.854], [1.758, 0.754, 21.495], [9.536, 7.751, 21.693], [6.773, 7.741, 19.366], [0.347, 9.53, 19.635], [0.049, 4.318, 17.778], [6.758, 0.76, 19.32], [4.06, 6.35, 16.014], [4.287, 7.754, 21.694], [9.868, 9.5, 23.507], [1.41, 0.791, 19.445], [0.223, 0.698, 17.595], [4.129, 5.981, 18.011], [2.87, 2.538, 19.795], [3.442, 4.187, 14.817], [1.289, 9.149, 15.497], [7.747, 5.611, 15.418], [3.86, 9.464, 16.191], [2.37, 5.301, 11.906], [7.048, 3.963, 16.122], [3.463, 1.948, 16.044], [8.869, 1.56, 14.618], [7.69, 9.474, 13.125], [2.736, 7.851, 15.843], [4.772, 0.568, 15.64], [1.997, 0.341, 16.343], [8.188, 0.645, 17.904], [6.15, 7.803, 15.4], [2.13, 6.341, 13.737], [2.882, 4.247, 17.825]]}, "structure_after_r2SCAN": {"cell_angstrom": [10.5, 10.5, 29.0], "elements": "Si Si O O O O Si Si O Si Si Si O O Si O O O O O Si Si Si O Si Si O O Si Si O Si O O O O O Si Si O O O O O O O O O O O Si O Si O O O Si O O O Si O O O O O O O O Si Si O O O O O O O O Hf Hf O Hf Hf O O Hf O O Hf Hf O O O Hf O O O O O O O Hf O O Hf Hf Hf Hf O O Hf Hf O O O Hf Hf O O O O O O Hf O O Hf Hf O O O O Hf O O Hf O O O Hf O Hf O Ba O O O Mg Mg O Mg O Mg Mg Mg O Ba O O", "tags": "0101000101110111110101010110000011101111000110111011010110100001100110101222221122222221122112121212111111122221122122211121221212122111112211111111111111111111", "positions_angstrom": [[0.085, 1.847, 6.563], [1.096, 8.224, 9.584], [5.733, 1.923, 9.226], [2.212, 3.261, 12.273], [9.48, 2.924, 5.932], [9.494, 8.159, 6.503], [8.336, 3.964, 6.559], [0.689, 9.225, 13.96], [6.788, 7.422, 6.273], [3.315, 2.349, 11.575], [6.832, 1.686, 10.384], [2.58, 9.828, 11.776], [6.843, 3.628, 5.984], [4.02, 6.05, 11.393], [4.618, 7.5, 11.355], [4.603, 2.338, 12.587], [5.984, 7.585, 12.255], [10.228, -0.092, 14.415], [8.656, 5.58, 6.454], [8.036, 6.782, 13.529], [0.212, 9.227, 6.854], [9.51, 4.67, 11.436], [4.4, 2.756, 8.831], [8.827, 4.325, 12.892], [8.275, 7.118, 6.935], [8.809, 7.086, 9.983], [1.462, 9.197, 10.788], [4.267, 8.167, 5.492], [3.259, 9.254, 6.242], [3.869, 7.798, 8.61], [1.657, 8.867, 6.131], [5.261, 3.991, 6.245], [6.985, 1.431, 13.454], [8.497, 5.629, 10.613], [0.118, 8.01, 12.988], [4.216, 2.88, 5.62], [3.715, 8.716, 11.919], [6.328, 0.02, 12.853], [7.529, 7.942, 12.504], [3.647, 3.167, 10.184], [1.594, 2.156, 6.014], [10.28, 0.24, 6.367], [2.362, 7.375, 9.038], [4.91, 7.972, 9.82], [1.915, 10.019, 13.226], [8.092, 7.309, 8.555], [8.312, 1.605, 9.699], [3.006, 0.794, 11.229], [6.81, 2.963, 11.433], [3.715, 9.208, 7.812], [6.135, 2.8, 12.927], [8.285, 8.134, 11.093], [5.203, 6.975, 6.171], [6.092, 3.814, 14.136], [8.313, 3.641, 8.139], [2.279, 6.865, 17.662], [8.717, 5.396, 14.168], [0.012, 2.103, 8.165], [10.416, 7.168, 9.867], [4.516, 6.73, 7.611], [3.172, 1.799, 6.291], [5.078, 5.465, 5.545], [3.427, 1.845, 7.902], [0.373, 5.523, 11.901], [9.919, 3.522, 10.362], [3.462, 0.288, 5.735], [4.916, 3.97, 7.858], [5.09, 10.186, 13.737], [6.406, 0.336, 11.24], [9.313, 2.744, 9.033], [0.622, 6.486, 13.269], [0.502, 9.185, 8.473], [4.829, 6.781, 17.8], [3.747, 3.331, 21.54], [1.271, 1.576, 23.298], [4.08, 5.081, 23.352], [9.33, 1.574, 23.353], [1.271, 5.078, 23.299], [4.826, -0.132, 17.508], [8.888, 5.124, 17.998], [2.637, 8.578, 21.825], [6.52, 8.579, 23.297], [5.225, 6.827, 22.927], [-0.027, 3.323, 22.928], [3.747, -0.171, 21.541], [1.219, 6.828, 21.339], [-0.028, 6.824, 22.926], [2.343, 5.103, 19.625], [7.512, 6.939, 17.635], [-0.024, -0.176, 22.928], [7.888, 8.577, 21.825], [-0.177, 5.09, 19.445], [4.868, 3.227, 17.413], [9.0, -0.175, 21.54], [3.552, 1.561, 17.91], [6.47, 6.824, 21.34], [2.274, -0.309, 17.847], [1.271, 8.576, 23.298], [8.22, 1.795, 15.952], [6.521, 5.08, 23.299], [7.657, 5.174, 19.657], [2.367, 8.499, 19.706], [6.147, 3.281, 19.228], [5.094, 4.98, 19.42], [7.497, 3.478, 17.768], [0.973, 6.838, 19.214], [0.93, 3.342, 19.185], [2.636, 5.08, 21.825], [5.222, -0.173, 22.927], [4.079, 8.577, 23.352], [6.517, 1.576, 23.297], [3.673, 8.539, 18.016], [8.868, 8.569, 18.104], [9.33, 5.075, 23.35], [1.22, 3.327, 21.342], [5.139, 8.63, 19.436], [7.886, 1.574, 21.826], [7.887, 5.075, 21.825], [4.077, 1.58, 23.353], [7.646, 8.534, 19.704], [-0.175, 1.58, 19.38], [10.261, 5.814, 14.462], [8.997, 3.323, 21.541], [5.041, 1.56, 19.399], [2.637, 1.579, 21.825], [6.469, -0.174, 21.341], [7.594, 1.582, 19.593], [5.222, 3.328, 22.928], [8.82, 1.606, 17.88], [6.467, 3.329, 21.342], [-0.481, 6.863, 17.667], [1.22, -0.171, 21.34], [8.998, 6.826, 21.538], [6.245, 6.807, 19.247], [-0.186, 8.617, 19.492], [-0.485, 3.383, 17.625], [6.206, -0.146, 19.17], [3.578, 5.377, 15.915], [3.748, 6.829, 21.538], [9.33, 8.575, 23.352], [0.921, -0.152, 19.302], [-0.374, -0.162, 17.511], [3.622, 5.045, 17.932], [2.352, 1.579, 19.632], [2.694, 3.349, 14.871], [1.212, 8.564, 15.33], [8.073, 4.978, 15.551], [3.858, 8.397, 15.947], [2.474, 5.15, 11.89], [6.945, 3.298, 15.896], [2.908, 1.105, 15.904], [8.524, 0.674, 14.517], [7.557, 9.433, 13.226], [2.454, 7.035, 15.619], [4.206, -0.3, 15.431], [1.174, -0.118, 16.229], [7.614, -0.29, 17.726], [5.732, 6.672, 15.364], [2.155, 6.268, 13.598], [2.309, 3.327, 17.675]]}, "run_times": ["melt and quench of 2 cells with the learned potential PET-MAD, 64 runs (160 atoms): 1,922 to 4,741 s each on 4 vCPUs (AMD EPYC, Intel Xeon).", "r²SCAN relaxation, 128 runs (160 atoms): 96 to 1,049 s each on 16 vCPUs (AMD EPYC, Intel Xeon).", "HSE06 single point, 4 runs (160 atoms): 416 to 700 s each on 16 vCPUs (AMD EPYC, Intel Xeon)."]}